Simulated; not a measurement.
{"formula": "BaYBO4", "space_group": "P2_1/m", "property": "Bader charges", "method": {"name": "r²SCAN, with Bader's analysis of the density", "program": "our DFT code", "known_error": "In our tests on over 100 crystals, our DFT code's and VASP's mean charges of an element differed by 0.01 e in the median, and by about 0.3 e at most, in perchlorates, where our DFT code's match a calculation with all the electrons."}, "notes": ["A Bader charge is not an oxidation state: in a salt it's usually smaller, and in an alloy it also counts how the atoms share the space.", "Our own script averages the atoms' charges, and gives any maximum of the density on a bond between two like atoms of a non-metal or metalloid to those atoms.", "The remaining notes are on the crystal's structure and ground state.", "The gap in r²SCAN is typically 20 to 30% too narrow, by our tests."], "structure": {"cell": {"a": 4.941, "b": 5.362, "c": 7.283, "beta": 111.33}, "sites": [["Ba", "2e", 0.1776, 0.25, 0.4135], ["Y", "2e", 0.2852, 0.25, 0.9679], ["B", "2e", 0.6924, 0.25, 0.8119], ["O", "2e", 0.8685, 0.25, 0.0298], ["O", "2e", 0.8755, 0.25, 0.692], ["O", "4f", 0.4983, 0.5246, 0.2242]], "relaxed_in": "r²SCAN", "starting_structure": "a calculated one from the Alexandria database"}, "values": {"mean_charges_e": {"Ba": 1.61, "Y": 2.21, "B": 2.39, "O": -1.55}, "mean_basin_volumes_Å3": {"Ba": 22.9, "Y": 11.9, "B": 1.2, "O": 13.5}}, "ground_state": {"method": "r²SCAN", "program": "our DFT code", "energy_above_hull_meV_per_atom": 66, "magnetic_order": "none"}, "run_times": {"this_property": ["Our DFT code, r²SCAN single point with Bader charges (14 atoms, 216 k-points): 39 s on 4 vCPUs (AMD EPYC)."]}}